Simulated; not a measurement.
{"formula": "La6Bi2Sb3Se", "space_group": "C2/m", "property": "surface energy and work function", "of": {"face": "(1 1 -2)", "termination": "La6Bi2Sb3Se, with La6Bi2Sb3Se at 3.25 Å beneath it as cut"}, "method": {"name": "r²SCAN+rVV10 on a slab", "program": "dft", "known_error": "In our r²SCAN tests, work functions were 0.2 eV too low on average and up to 0.7 (37 faces of 16 crystals), and five elements' mean surface energies within 21% of measurement; compounds' are untested."}, "notes": ["The surface stress is rough: in our test on one face of a metal, it went from 0.8 to 1.9 N/m with the mesh and the thickness.", "The cut breaks 4.7 La–Sb (3.22 to 3.27 Å), 3.2 La–Bi (3.26 to 3.28 Å) and 1.6 La–Se (3.22 Å) bonds per nm², for the two new faces together.", "The slab is bare and stoichiometric. A learned potential (PET-OMat) chose its cut and starting positions, from which r²SCAN+rVV10 relaxed it. A reconstruction may have been missed, and no other thickness was tried.", "The values leave out spin–orbit coupling."], "values": {"surface_energy_J_per_m2": 0.65, "work_function_eV": 3.43, "tensile_surface_stress_averaged_over_directions_N_per_m": 0.9, "outer_atoms_move_out_from_slab_middle_A": {"La": {"least": -0.24, "greatest": -0.07}, "Bi": 0.16, "Sb": {"least": -0.01, "greatest": 0.11}, "Se": -0.15}}, "structure": {"cell": {"a": 19.998, "b": 4.59, "c": 9.192, "beta": 103.29}, "sites": [["La", "4i", 0.164, 0, 0.5786], ["La", "4i", 0.1656, 0, 0.086], ["La", "4i", 0.4981, 0, 0.7454], ["Bi", "4i", 0.3348, 0, 0.1688], ["Sb", "2a", 0, 0, 0], ["Sb", "4i", 0.3327, 0, 0.6651], ["Se", "2c", 0, 0, 0.5]], "relaxed_in": "r²SCAN+rVV10", "starting_structure": "a calculated one from the Alexandria database", "slab": {"atoms": 48, "thickness_A": 13.0, "surface_cell": {"a": 10.26, "b": 12.99, "gamma": 71.5}}}, "ground_state": {"method": "r²SCAN+rVV10", "program": "dft", "energy_above_hull_meV_per_atom": 8, "magnetic_order": "none"}, "run_times": {"this_property": ["The learned potential PET-OMat, first guess at the structure, which DFT may not use (12 atoms): 9 s on 4 vCPUs (AMD EPYC).", "The learned potential PET-OMat, screening and relaxations of candidate slabs, 3 runs (at most 112 atoms): from 28 s (1 face) to 3.8 min (17 faces) on 16 vCPUs, summing to 5.0 min.", "r²SCAN+rVV10 relaxation in a fixed cell, 4 runs (cell with vacuum): from 39 s to 1.8 min (both of those: 24 atoms, 32 k-points, 4 steps) on 16 vCPUs, summing to 5.5 min.", "r²SCAN+rVV10 single point, 8 runs: from 49 s (12 atoms, 600 k-points) to 2.6 min (48 atoms, 30 k-points, cell with vacuum) on 16 vCPUs, summing to 12 min.", "Together these used 6.1 vCPU-hours.", "These runs were for 4 cuts of its faces together."]}}